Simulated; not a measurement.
{"formula": "Cs2BaCdI6", "space_group": "Fm-3m", "property": "refractive index and optical absorption", "method": {"name": "r²SCAN+rVV10 by independent particles, moved to HSE06's gap, without excitons, local fields, phonons or spin–orbit coupling", "program": "dft", "known_error": "In our tests on 54 crystals with direct gaps over 1.2 eV, it missed the refractive index measured below the gap by 3% on average, while Abbe numbers were about a quarter too high, and absorption near the edge was often only half the measured."}, "notes": ["If p, d or f levels of I form a band edge, spin–orbit coupling mixes them, which can brighten a weak or forbidden transition, though not one that parity forbids.", "The onsets share the error of HSE06's gap. In our tests on 31 oxides and halides of Zn, Cd, Ga, In, Ge, Sn or Sb, HSE06's gap was nearly always narrower than the measured one, by 0.55 eV on average.", "The remaining notes are on the crystal's structure and ground state.", "The gap of a halide in r²SCAN+rVV10 is typically 25 to 35% too narrow, by our tests.", "With spin–orbit coupling a gap in r²SCAN+rVV10 is usually too narrow, so it needn't be nearer the real one than the gap without."], "caution": "Some of these results are doubtful; see the notes after them.", "structure": {"cell": {"a": 12.518}, "sites": [["Cs", "8c", 0.25, 0.25, 0.25], ["Ba", "4a", 0, 0, 0], ["Cd", "4b", 0.5, 0.5, 0.5], ["I", "24e", 0.2644, 0, 0]], "relaxed_in": "r²SCAN+rVV10", "starting_structure": "a calculated one from the Alexandria database"}, "values": {"refractive_index_at_long_wavelengths": 1.89, "electronic_permittivity": 3.58, "refractive_index_at_589_nm": 1.96, "abbe_number": 19, "onset_of_direct_absorption_at_1_per_μm_eV": 3.81, "onset_above_band_gap_eV": 0.38, "onset_of_direct_absorption_at_10_per_μm_eV": 4.09, "direct_absorption_at_589_nm_per_μm": 0, "efficiency_of_an_ideal_solar_cell_0.5_μm_thick_by_direct_absorption_percent": 0.2}, "ground_state": {"method": "r²SCAN+rVV10", "program": "dft", "energy_above_hull_meV_per_atom": 86, "magnetic_order": "none"}, "notes_on_the_results": {"notes": ["Every transition is moved up by 0.49 eV, which makes the least direct gap 3.44 eV, as in HSE06. That is also its band gap.", "The transition across r²SCAN+rVV10's least direct gap, at Γ, is forbidden or nearly so: its Kane energy 2|p|²/m is under 0.01 eV. The first transition at that point whose mean Kane energy is 1 eV or more lies 0.36 eV higher.", "Direct absorption that is under 1 per μm, but can still matter in a thick piece, begins at the least direct gap of 3.44 eV.", "Up to 10 eV, the mean ε₂, smoothed by 0.1 eV, has peaks of 1.8 at 4.3 eV, 6.4 at 5.8 eV and 6.4 at 6.9 eV.", "Spin–orbit coupling, which is left out, narrows the least direct gap by 0.23 eV, and may move the onsets by as much."]}, "run_times": {"this_property": ["HSE06 single point with band energies (10 atoms, 3×3×3 k-mesh, bands at 5 k-points): 14 s on 16 vCPUs (AMD EPYC).", "r²SCAN+rVV10 single point with independent-particle optics (10 atoms, 4×4×4 k-mesh, 160 bands, k·p interpolation between the k-points): 43 s on 4 vCPUs (AMD EPYC).", "r²SCAN+rVV10 single point with independent-particle optics (10 atoms, 4×4×4 k-mesh, 1 k-point for the optics, 35 empty bands): 23 s on 4 vCPUs (AMD EPYC).", "Together these used 8.1 vCPU-minutes."]}}